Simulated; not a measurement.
{"formula": "SrGeTeO6", "space_group": "P312", "property": "point defect", "of": {"defect": "F on O's site"}, "method": {"name": "HSE06 supercell at one k-point, with the atoms held where r²SCAN left them after a search in PBEsol, and corrected for its size", "program": "VASP 6.6.1, with our DFT code for the band gap and the permittivities, and pydefect 0.10.1 for the correction", "known_error": "Twenty donors' levels were 0.13 eV from measured ones on average, but the eight deeper than 0.1 eV were 0.3 off and the worst 1.2."}, "notes": ["Charges from +1 to −1 were calculated, in a supercell of 72 atoms whose images lie 10.2 Å apart. There, at one mean-value k-point, away from Γ, VASP relaxed eleven defect structures with PBEsol, and then, with r²SCAN, the best at each charge that the defect held. A relaxation stops, often at its first step in the second functional, once it is predicted to gain under 4 meV more in the first or 8 meV in the second, and that gain is counted. One that runs out of steps may have up to 50 meV left. The size correction (after Kumagai and Oba) uses a static permittivity of 6.9 to 10.1 by axis.", "VASP then ran HSE06 on three of the defect's structures and on the perfect cell, with the atoms held. Those are the states that were stable in r²SCAN or might become so, and the hybrid hasn't tested any other charge. The valence-band top is the perfect cell's highest level, moved by r²SCAN's step from its k-point to the true top, and the gap of 5.1 eV is HSE06's by our DFT code. These values leave out spin–orbit coupling, which hardly changes the ground state's gap.", "Only the nearest neighbours are listed, so longer bonds may be left out.", "The remaining notes are on the crystal's structure and ground state.", "The gap in r²SCAN is typically 20 to 30% too narrow, by our tests."], "caution": "Some of these results are doubtful; see the notes after them.", "structure": {"cell": {"a": 5.079, "c": 5.442}, "sites": [["Sr", "1a", 0, 0, 0], ["Ge", "1d", "1/3", "2/3", 0.5], ["Te", "1f", "2/3", "1/3", 0.5], ["O", "6l", 0.004, 0.3823, 0.6977]], "relaxed_in": "r²SCAN", "starting_structure": "a measured one from the Crystallography Open Database"}, "values": {"host_band_gap_eV": 5.13, "stable_charges": [1, 0, -1], "transition_levels": [{"charges": "+1/0", "above_valence_band_eV": 3.87, "below_conduction_band_eV": 1.26}, {"charges": "0/-1", "above_valence_band_eV": 3.87, "below_conduction_band_eV": 1.26}]}, "ground_state": {"method": "r²SCAN", "program": "our DFT code", "energy_above_hull_meV_per_atom": 0, "magnetic_order": "none"}, "notes_on_the_results": {"notes": ["As the Fermi level rises through the gap, the defect's charge goes from +1 to 0, then −1. (+1/0) lies 3.87 eV above the valence-band top and 1.26 eV below the conduction-band bottom. (0/−1) lies 3.87 eV above the valence-band top and 1.26 eV below the conduction-band bottom.", "Counting from the valence-band top, the study from r²SCAN's energies, in the same gap, has (+1/0) at 3.88 eV; (0/−1) at 3.89 eV.", "At a charge of +1, it has 1 Te at 2.07 Å, 1 Ge at 2.16 Å, 1 O at 2.47 Å and 1 Sr at 2.57 Å, where O had 1 Ge at 1.90 Å, 1 Te at 1.93 Å, 1 O at 2.47 Å and 1 Sr at 2.54 Å. At a charge of 0, with one unpaired electron and 89% of the atoms' spin on one Te and four O, it has 1 Ge at 1.96 Å, 1 Te at 2.43 Å and 1 Sr at 2.46 Å, where O had 1 Ge at 1.90 Å, 1 Te at 1.93 Å and 1 Sr at 2.54 Å, and lies 0.4 Å off the site. At a charge of −1, it has 1 Ge at 1.92 Å and 1 Sr at 2.40 Å, where O had 1 Ge at 1.90 Å, 1 Te at 1.93 Å and 1 Sr at 2.54 Å (of which 1 Te is now 2.63 Å away), and lies 0.8 Å off the site.", "The charge 0 is stable by only 0.01 eV, which is within this method's error, so it may not be stable at all. HSE06 often makes so wide a gap too narrow, by a few tenths of an eV or, in the widest, by over 2 eV, so levels may lie further from one edge or both than is given, and one just inside the true gap may be missed."]}, "run_times": {"this_property": ["Our DFT code, r²SCAN single point (9 atoms, 81 k-points): 11 s on 4 vCPUs (AMD EPYC).", "Our DFT code, HSE06 single point with band energies (9 atoms, 4×4×4 k-mesh, bands at 1 k-point): 19 s on 16 vCPUs (AMD EPYC).", "Our DFT code, r²SCAN single point with band energies (9 atoms, 6×6×6 k-mesh, bands at 4 k-points): 11 s on 4 vCPUs (AMD EPYC).", "Our DFT code, r²SCAN DFPT Γ-point phonons, permittivity and Born charges with their ground state (9 atoms, 81 k-points, further k-points of its own for the field's response): 14 s on 16 vCPUs (AMD EPYC).", "pydefect, finite-size charge corrections, 12 runs: 2 to 3 s each on 4 vCPUs, summing to 26 s.", "Its runs, timed or not, include those on the perfect crystal, and the semilocal search for the defect's structures."]}}